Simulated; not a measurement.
{"formula": "K6CdTe4", "space_group": "P6_3mc", "property": "lattice thermal conductivity", "of": {"temperature_K": 600}, "method": {"name": "the phonons' Boltzmann equation with three-phonon, four-phonon and isotope scattering, and wave-like tunnelling between branches, on forces from r²SCAN+rVV10", "program": "The DFT code, phono3py 4.13 and FourPhonon 1.3, with our own scripts for the force constants", "known_error": "In our tests near 300 K, some in PBEsol, crystals that were too anharmonic for this method or had imaginary modes came out at 0.3 to 4 times the measured value."}, "notes": ["The crystal is taken as perfectly ordered, and any mixing of its elements on one kind of site, as in a solid solution, would usually lower the conductivity, and greatly if their masses differ widely.", "An element's sites are numbered in the order in which the structure lists them.", "Wavevectors q are in the reciprocal axes of the conventional cell.", "The values leave out spin–orbit coupling.", "The remaining notes are on the crystal's structure and ground state.", "The gap in r²SCAN+rVV10 is typically 20 to 30% too narrow, by our tests.", "With spin–orbit coupling a gap in r²SCAN+rVV10 is usually too narrow, so it needn't be nearer the real one than the gap without."], "caution": "Some of these results are doubtful; see the notes after them.", "values": {"conductivity_W_per_m_K": null}, "structure": {"cell": {"a": 11.068, "c": 8.156}, "sites": [["K", "6c", 0.1499, 0.8501, 0], ["K", "6c", 0.4788, 0.5212, 0.3098], ["Cd", "2b", "1/3", "2/3", 0.6856], ["Te", "2b", "1/3", "2/3", 0.0381], ["Te", "6c", 0.1906, 0.8094, 0.5815]], "relaxed_in": "r²SCAN+rVV10", "starting_structure": "a calculated one from the Materials Project"}, "ground_state": {"method": "r²SCAN+rVV10", "program": "dft", "energy_above_hull_meV_per_atom": 0, "magnetic_order": "none"}, "notes_on_the_results": {"notes": ["The conductivity isn't settled, since in displacements as large as thermal motion's at 600 K the cubic forces are 42.5% of the harmonic ones, and we trust force constants of the lattice at rest only up to 30%. The fitted force constants give no imaginary phonon.", "Its phonons' widths are on average 10.1% of their frequencies, where we trust this perturbation theory only up to 8%. Without four-phonon scattering, whose calculated rates are unsure once they are so high, the mean width would be 6.5%. The solution itself came to 0.35 W/(m K), as a mean over directions. That and the figures below may be far off, and count as no values. In our tests, crystals that were too anharmonic mostly came out at 0.4 to 0.9 times their measured conductivities, but CuI at 4 times. The force constants were fitted to the forces in 64 randomly displaced supercells, with Born charges found by perturbation theory with r²SCAN.", "By direction, the solution came to 0.35 W/(m K) in the plane of a and b, and 0.35 along c.", "The heat capacity is 1.05 MJ/(m³ K). In displacements as large as classical thermal motion's, the cubic forces are 43% of the harmonic ones. The strongest bonds set that figure, which says little of a loosely held atom. Over all the modes, most of which carry little heat, the phonons' widths are on average 10.1% of their frequencies, and would be 6.5% without four-phonon scattering. Four-phonon collisions make 20% of the scattering of those that carry the heat.", "Half of the heat is carried by phonons below 22 cm⁻¹, and nine tenths below 55, in a spectrum that reaches 165. Half is carried by free paths of over 8.2 nm, in modes that hold 0.73% of the heat capacity. Half is carried by phonons that are faster than 1.3 km/s, and half by those that live longer than 5.7 ps. These medians follow whichever modes still carry the heat, so more scattering can raise them.", "By frequency, in steps of 10 cm⁻¹ from zero, the shares of the heat are 8, 29, 31, 12, 7, 4, 2, 1 and 1%, with 4% above 90. By branch, counted from the lowest at each wavevector, the first 6 carry 21, 19, 28, 3, 4 and 3%, and the other 60 together 22%.", "These are the 8 modes with the largest shares of the heat on this mesh of 225 wavevectors, each with its number of equivalent wavevectors, its frequency, speed and lifetime, and their joint share: branch 3 at q = (1/5, 0, 1/9), ×12, 24 cm⁻¹, 2.7 km/s, 6.1 ps, 9.0%; branch 3 at q = (1/5, 0, 0), ×6, 22 cm⁻¹, 3.0 km/s, 7.8 ps, 8.7%; branch 1 at q = (1/5, 0, 0), ×6, 11 cm⁻¹, 1.5 km/s, 17 ps, 5.0%; branch 1 at q = (1/5, 0, 1/9), ×12, 11 cm⁻¹, 1.3 km/s, 13 ps, 4.7%; branch 2 at q = (1/5, 0, 1/9), ×12, 13 cm⁻¹, 1.5 km/s, 9.4 ps, 4.3%; branch 3 at q = (0, 0, 1/9), ×2, 10 cm⁻¹, 2.1 km/s, 31 ps, 3.8%; branch 2 at q = (1/5, 0, 0), ×6, 11 cm⁻¹, 1.5 km/s, 11 ps, 3.2%; branch 2 at q = (0, 0, 1/9), ×2, 7 cm⁻¹, 1.5 km/s, 36 ps, 2.3%. The modes nearest Γ also stand for the longer waves that the mesh misses, so their shares, and those of the lowest frequencies, depend on the mesh. The four-phonon rates are sampled at random, so the lifetime and share of a mode that is scattered mostly that way can be far off.", "It would be 15% higher without four-phonon scattering, the same with one isotope of each element, and the same by relaxation times, which treat every collision as resisting the flow. Tunnelling between modes gives 42% of it, or 0.15 W/(m K), which is left out of the shares of the heat above. Our own correction for the longest sound waves, which phono3py's mesh samples poorly, gives 10% of the conductivity. In grains of 100 nm, whose walls scatter every phonon, it is 0.32 W/(m K), or 91% as much. That includes 0.15 W/(m K) of tunnelling, which was calculated again with the walls' scattering added to the modes' widths. Of the heat in those grains, tunnelling aside, half is carried below 24 cm⁻¹ and nine tenths below 59, and the lowest three branches carry 64%. Tunnelling isn't calculated again for the mean values without four-phonon scattering and with one isotope of each element, but is held at 0.15 W/(m K).", "By the fitted force constants, the lowest optical mode at Γ is 38 cm⁻¹, moving the atoms mostly perpendicular to c, with 65% of its kinetic energy on Te (46% on Te1 and 19% on Te2) and 28% on K (19% on K1); and the lowest mode of the waves that double the cell, at M, is 22 cm⁻¹, moving the atoms mostly perpendicular to c, with 60% of its kinetic energy on Te (41% on Te2 and 18% on Te1), 23% on K (13% on K1 and 11% on K2) and 17% on Cd. Under 40 cm⁻¹ the fit can be off by tens of cm⁻¹, and can hide a weak instability. A mode can be low because its atoms are heavy, so these shares needn't show which atom is held most loosely.", "At 600 K its phonons are strongly damped. Heat then also shifts their frequencies, which is left out, and can change the value by a third or more.", "A separate calculation of its harmonic spectrum, by frozen waves, found no imaginary mode at its own wavevectors.", "The remaining notes are on the crystal's structure and ground state.", "The ground state's band edges weren't searched for again with spin–orbit coupling, so its gap with that may be too wide."]}, "run_times": {"this_property": ["Drawing of randomly displaced supercells: 1 s on 4 vCPUs (AMD EPYC).", "r²SCAN+rVV10 single point, 68 runs: from 14 s (66 atoms, 2 k-points) to 97 s (110 atoms, 2×2×2 k-mesh) on 16 vCPUs (AMD EPYC), summing to 40 min.", "r²SCAN DFPT permittivity and Born charges with their ground state (22 atoms, 36 k-points, further k-points of its own for the field's response): 6 s on one H100 GPU.", "phono3py and FourPhonon, phonon Boltzmann transport with three-phonon scattering and randomly sampled four-phonon processes, after a fit of force constants to given forces (22 atoms, 225 three-phonon q-points): 2.8 min on 16 vCPUs (AMD EPYC).", "Together these used 11 vCPU-hours and 6 s of an H100."]}}